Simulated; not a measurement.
{"formula": "Y2S3", "space_group": "Pnma", "property": "point defect", "of": {"defect": "Hf on Y's site", "site": ["Y", "4c", 0.0099, 0.25, 0.1869]}, "method": {"name": "HSE06 supercell at one k-point, with the atoms held where r²SCAN left them after a search in PBEsol, and corrected for its size", "program": "VASP 6.6.1, with our DFT code for the band gap and the permittivities, and pydefect 0.10.1 for the correction"}, "notes": ["Charges from +1 to −1 were calculated, in a supercell of 60 atoms whose images lie 10.5 Å apart. There, at one mean-value k-point, away from Γ, VASP relaxed eleven defect structures with PBEsol, and then, with r²SCAN, the best at each charge that the defect held. A relaxation stops, often at its first step in the second functional, once it is predicted to gain under 4 meV more in the first or 8 meV in the second, and that gain is counted. One that runs out of steps may have up to 50 meV left. The size correction (after Kumagai and Oba) uses a static permittivity of 16.5 to 18.2 by axis. Of two sites it is on the one that is lowest at a charge of +1, by 0.30 eV in PBEsol. Its other charges were started only there, and on another site its levels may differ.", "Only the nearest neighbours are listed, so longer bonds may be left out.", "A shallow level's depth isn't the hybrid's own, since the model takes its mass and permittivity from the study in r²SCAN.", "Spin–orbit coupling is left out, though it is strong in the 5d shell of Hf, so any level or spin that involves that shell is less sure.", "The remaining notes are on the crystal's structure and ground state.", "A real form can lie above another if it is made at high pressure or temperature. DFT can also misrank two forms, as r²SCAN puts rutile above anatase, and hcp Co above bcc."], "caution": "Some of these results are doubtful; see the notes after them.", "structure": {"cell": {"a": 10.638, "b": 3.872, "c": 10.512}, "sites": [["Y", "4c", 0.0099, 0.25, 0.1869], ["Y", "4c", 0.1916, 0.25, 0.5046], ["S", "4c", 0.1188, 0.25, 0.9445], ["S", "4c", 0.273, 0.25, 0.1949], ["S", "4c", 0.4535, 0.25, 0.8729]], "relaxed_in": "r²SCAN", "starting_structure": "a calculated one from the Materials Project"}, "values": {"host_band_gap_eV": 1.45, "stable_charges": [1, 0], "transition_levels": [{"charges": "+1/0", "above_valence_band_eV": 1.43, "below_conduction_band_eV": 0.02, "kind": "shallow donor"}]}, "ground_state": {"method": "r²SCAN", "program": "our DFT code", "energy_above_hull_meV_per_atom": 17, "magnetic_order": "none"}, "notes_on_the_results": {"notes": ["VASP then ran HSE06 on two of the defect's structures and on the perfect cell, with the atoms held. Those are the states that were stable in r²SCAN or might become so, with any other spin that lay lowest in PBEsol but that neither of the two could hold, and the hybrid hasn't tested any other charge. The valence-band top is the perfect cell's highest level, moved by r²SCAN's step from its k-point to the true top, and the gap of 1.5 eV is HSE06's by our DFT code.", "As the Fermi level rises through the gap, the defect's charge goes from +1 to 0. (+1/0) is shallow: no deeper state of its electron was found, and a hydrogen-like model with a calculated band mass of 0.47 free-electron masses binds it by roughly 0.022 eV. No negative state was found to be stable in the gap.", "Counting from the valence-band top, the study from r²SCAN's energies, in the same gap, has (+1/0) shallow, about 0.022 eV from the conduction-band bottom by a hydrogen-like model.", "At a charge of +1, it has 7 S at 2.60 to 2.72 Å, where Y had 7 S at 2.74 to 2.81 Å.", "In HSE06 some of the charge is in a band at a charge of 0, so that state is left out.", "Where Hf has a partly filled d or f shell, its levels are less sure, since its structures and spins come from semilocal functionals, and a hybrid too can misplace such a shell. At a charge of −1 the extra electrons spread widely from each of the search's usual starting structures that settled in PBEsol, whose conduction band lies too low. So four distorted starting structures were relaxed again at a k-point where that band lies 0.82 eV higher. None gave a settled structure with those electrons localised in the gap. A DX centre isn't ruled out.", "These further numbers aren't settled. A state at a charge of 0 isn't counted, since some of the charge is in a band. If it is counted, then by HSE06's own states, at +1 and 0, (+1/0) lies 0.23 eV inside the conduction band. The energy of so spread an electron depends on the cell. At its one k-point, the perfect crystal's lowest empty level lies 0.46 eV above the conduction-band bottom, and the electron gains up to 0.10 eV by exchange with itself.", "The remaining notes are on the crystal's structure and ground state.", "The crystal lies 17 meV per atom above another structure of this formula, one built by analogy with a form of Tm₂S₃, in space group Ia-3.", "Another structure of this formula, a measured one (COD 4030479) in space group P2_1/m, lies 7 meV per atom below the crystal.", "At its size, the gap in r²SCAN is typically 20 to 40% too narrow, by our tests, and can be under half the real one."], "on_the_method": {"known_error": "Twenty donors' levels were 0.13 eV from measured ones on average, but the eight deeper than 0.1 eV were 0.3 off and the worst 1.2."}}, "run_times": {"this_property": ["Our DFT code, r²SCAN single point (20 atoms, 24 k-points): 11 s on 4 vCPUs (Intel Xeon).", "Our DFT code, HSE06 single point (20 atoms, 32 k-points): 57 s on 32 vCPUs (Intel Xeon).", "Our DFT code, r²SCAN single point with band energies (20 atoms, 48 k-points, bands at 4 k-points): 18 s on 4 vCPUs (Intel Xeon).", "Our DFT code, r²SCAN DFPT Γ-point phonons, permittivity and Born charges with their ground state (20 atoms, 72 k-points, further k-points of its own for the field's response): 2.7 min on 16 vCPUs (AMD EPYC).", "pydefect, finite-size charge corrections, 11 runs: 2 to 3 s each on 4 vCPUs, summing to 25 s.", "Its runs, timed or not, include those on the perfect crystal, and the semilocal search for the defect's structures."]}}